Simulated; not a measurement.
{"formula": "TaNbSe4", "space_group": "C2/m", "property": "optical response and colour of a metal", "method": {"name": "r²SCAN+rVV10", "program": "dft", "known_error": "In our tests on 21 metals, its reflectance near 633 nm missed the measured one by 4 percentage points in the median, but by 19 to 28 in copper, TiN and AuAl₂, and in an earlier test by 38 in VN."}, "notes": ["The spectrum is that of independent particles, without local fields or spin–orbit coupling. The free electrons' damping isn't calculated, but taken as 0.1 eV. The transitions between bands are smeared by 0.1 eV, and their lifetimes, which would smooth peaks and dips, are left out.", "Local fields would change ε most for light polarised perpendicular to its layers.", "The lowest plasmon is taken as the first energy at which ε₁ rises through zero with an ε₂ under 2, or under 5 if that zero is sharp. The strongest peak of energy loss can lie far higher. Over 8 eV ε₁ often grazes zero, so the plasmon can be many eV wide, and another zero could have counted. Its energy hasn't been tested against measurement."], "caution": "The crystal's structure or ground state is in some doubt; see the notes after the results.", "structure": {"cell": {"a": 13.949, "b": 3.487, "c": 6.042, "beta": 115.66}, "sites": [["Ta", "2a", 0, 0, 0], ["Nb", "2d", 0, 0.5, 0.5], ["Se", "4i", 0.1307, 0, 0.462], ["Se", "4i", 0.3697, 0, 0.0345]], "relaxed_in": "r²SCAN+rVV10", "starting_structure": "a calculated one from the Alexandria database"}, "values": {"unscreened_plasma_energy_of_free_electrons_eV": 4.15, "least_unscreened_plasma_energy_over_polarisations_eV": 2.31, "polarisation_of_plasmon_and_onset": "in the direction in which the crystal conducts best", "lowest_plasmon_eV": 20.73, "interband_onset_eV": null, "reflectance_percent": {"450 nm": 22, "550 nm": 32, "633 nm": 44, "650 nm": 46}, "permittivity_at_633_nm": {"ε1": -0.14, "ε2": 4.8}, "dip_in_reflectance": {"wavelength_nm": 450, "reflectance_percent": 22}, "interband_ε2": {"0.5 eV": 17, "0.75 eV": 14, "1 eV": 17, "1.25 eV": 15, "1.5 eV": 9.0, "2 eV": 4.4, "3 eV": 3.9, "5 eV": 11}, "plasmonic_quality_−ε1/ε2_at_633_nm": 0.03, "colour_CIELAB": {"L*": 64, "a*": 9, "b*": 16, "C*": 19}, "sunlight_absorbed_by_an_opaque_piece_percent": 55, "daylight_through_a_10_nm_film_percent": 59, "width_of_hyperbolic_range_eV": 0.3, "absorption_of_a_small_sphere_in_water_um2_per_um3": {"400 to 700 nm": 21, "700 to 1350 nm": 6.4}, "mean_interband_ε2_from_800_to_2500_nm": 15}, "ground_state": {"method": "r²SCAN+rVV10", "program": "dft", "energy_above_hull_meV_per_atom": 36, "magnetic_order": "none"}, "notes_on_the_results": {"notes": ["A reflectance is a flat surface's at normal incidence, and the colour is that of its mirror reflection in daylight. They and ε are means over polarisations. The film is free-standing, and the sunlight is AM1.5G. The sphere is far smaller than the wavelength, and a value for a range is a mean over photon energy. The dip is the lowest clear local minimum from 390 to 750 nm, and its place is only rough.", "The crystal is so anisotropic that the film is calculated from the whole tensor of ε, and not from its mean. The film's value is the daylight that passes through flat grains which are much wider than the wavelength, averaged over all their orientations, for unpolarised light that falls face on. A single crystal 10 nm thick would pass 54 to 64%, depending on its orientation. A film whose grains are far smaller than its thickness would pass 59%, by Bruggeman's effective medium. We haven't tested either model of the grains against a measured film, and grains of a size between them can give a value outside both.", "The free electrons' plasma energy is 4.15 eV (4.8 along c, 4.8 along b and 2.3 perpendicular to the bc plane). The plasmon is given for light polarised in the direction in which the crystal conducts best. That polarisation's ε₁ first rises through zero at 2.35 eV, but with an ε₂ of 4.2 that is too damped to count as a plasmon. With such a loss a zero counts only if its width is under a fifth of its energy, and this one's width is 1.00 eV. The lowest zero that is sharp, or has little loss, is the plasmon at 20.73 eV.", "Up to 8 eV, the mean ε₂ of the transitions between bands has a local peak of 11 at 4.8 eV. For light polarised in the direction in which the crystal conducts best, the ε₂ of the transitions between bands is already over 1 at 0.3 eV, the lowest energy that is looked at, so no onset is given. A clear window, in which it stays under 1 just above the plasmon, is looked for only where the plasmon lies under 5 eV.", "At 633 nm, by axis, ε is −4.2 + 5.8i along c, −4.2 + 5.6i along b and 8.0 + 3.0i perpendicular to the bc plane. Depending on the polarisation, the reflectance runs from 25 to 54%, a contrast of 29 points.", "Between 0.5 and 5 eV, a small sphere of it in water absorbs with its most prominent peak at 2.14 eV, where its cross-section for each volume is 31 μm² per μm³ and ε is −2.1 + 4.8i for the polarisation that absorbs most. The sphere's plasmon needs ε₁ near −3.5 and a small ε₂.", "From 1.49 eV to 1.79 eV the crystal is hyperbolic: ε₁ is negative for one polarisation and positive for another, and in both larger in size than ε₂. The loss matters least at 1.64 eV, where ε is −10 + 9.0i along b and 7.9 + 3.2i perpendicular to the bc plane. Its lower end is set by the negative ε₁, and just beyond it ε is −14 + 14i along b. Its upper end is set by the negative ε₁, and just beyond it ε is −6.7 + 6.7i along b.", "The remaining notes are on the crystal's structure and ground state.", "Another structure of this formula, one built by analogy with a form of TaWSe₄, in space group P-6m2, lies 35 meV per atom below the crystal."]}, "run_times": {"this_property": ["r²SCAN+rVV10 single point with independent-particle optics (6 atoms, 480 k-points, 240-point k-mesh for the optics, 94 bands, k·p interpolation between the k-points): 1.8 min on 4 vCPUs (Intel Xeon)."]}}